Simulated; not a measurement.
{"formula": "La2ScAu3Ga4", "space_group": "P-4m2", "property": "orbital make-up of the electronic states", "method": {"name": "r²SCAN, with Löwdin's projections of the states", "program": "our DFT code", "known_error": "In our tests on 61 crystals, our DFT code and VASP agreed within 0.05 eV on a centre and 1 point on a share nine times in ten, but another choice of orbitals often changes a share by 10 to 60% of itself, and typically moves a centre by 0.1 eV, or by 0.3 for an early metal's d and 0.7 for a metal's p."}, "notes": ["Our DFT code projects the states on free atoms' orbitals, made orthogonal by Löwdin's method, and our own script averages over energy, so counts and shares are approximate.", "A shell's centre is the mean energy of the middle 80% of its filled states, over all its element's atoms, and its marks are the means around their 10% and 90% points. Its count includes its share of the bonds, so a formally empty shell has one too.", "Energies are from the Fermi level, and states are counted down to −12 eV, or −17 for La 5d, Sc 3d, Ga 4s and Ga 4p. A shell may have gaps between its marks, so its centre is a mean and needn't be a level. Weight in a distant band can pull a mark far out, and the centre too.", "Densities of states are of both spins, and are converged to about 5%, except beside narrow peaks and in dips. Those at the Fermi level are averaged over about 0.1 eV, so beside a steep edge they take in its tail.", "The rest of the states lies in shells that aren't named, such as most elements' outer s, or in no orbital, as between the atoms. Most metals' empty p shells aren't projected on, so their neighbours' counts and shares take in part of that weight.", "The d shells of La and Sc are wide enough to take in part of the neighbours' states, so their weight in the filled states and at the Fermi level can be too high.", "The f shell of La is empty in the free atom, so its count is mixed in from other states, and its weight in the filled states and at the Fermi level depends much on the projection.", "These states are calculated without spin–orbit coupling, which would split Au 5d."], "structure": {"cell": {"a": 4.337, "c": 11.391}, "sites": [["La", "2g", 0, 0.5, 0.2583], ["Sc", "1a", 0, 0, 0], ["Au", "1b", 0.5, 0.5, 0], ["Au", "2g", 0, 0.5, 0.6274], ["Ga", "1c", 0.5, 0.5, 0.5], ["Ga", "1d", 0, 0, 0.5], ["Ga", "2g", 0, 0.5, 0.8512]], "relaxed_in": "r²SCAN", "starting_structure": "a calculated one from the Alexandria database"}, "values": {"filled_shells": {"La 5d": {"electrons_per_atom": 2.1, "centre_eV": -2.22, "lower_mark_eV": -6.7, "upper_mark_eV": -0.3}, "La 4f": {"electrons_per_atom": 0.2, "centre_eV": -1.53, "lower_mark_eV": -5.4, "upper_mark_eV": -0.1}, "Sc 3d": {"electrons_per_atom": 1.7, "centre_eV": -1.52, "lower_mark_eV": -5.6, "upper_mark_eV": -0.2}, "Au 5d": {"electrons_per_atom": 9.5, "centre_eV": -5.12, "lower_mark_eV": -6.2, "upper_mark_eV": -3.9}, "Ga 4s": {"electrons_per_atom": 1.2, "centre_eV": -6.3, "lower_mark_eV": -8.9, "upper_mark_eV": -2.0}, "Ga 4p": {"electrons_per_atom": 2.4, "centre_eV": -2.52, "lower_mark_eV": -6.5, "upper_mark_eV": -0.4}}, "states_at_the_fermi_level_per_eV_per_atom": 0.53, "mean_states_per_eV_per_atom_in_ranges_from_the_fermi_level": {"−1.5 to 0 eV": 0.64, "−0.3 to 0 eV": 0.63, "0 to 0.3 eV": 0.44, "0 to 1.5 eV": 0.53}, "shares_at_the_fermi_level_percent": {"Ga 4p": 39, "La 5d": 25, "Sc 3d": 17, "Au 5d": 6, "La 4f": 4, "Ga 4s": 2, "the rest": 7}, "states_at_the_fermi_level_per_eV_per_atom_of_its_element": {"La 5d": 0.65, "La 4f": 0.1, "Sc 3d": 0.9, "Au 5d": 0.11, "Ga 4s": 0.03, "Ga 4p": 0.51}}, "ground_state": {"method": "r²SCAN", "program": "our DFT code", "energy_above_hull_meV_per_atom": 76, "magnetic_order": "none"}, "notes_on_the_results": {"notes": ["Within 1.5 eV of the Fermi level the density of states, per eV and atom and averaged over about 0.1 eV, is highest (0.91) at +1.25 eV. It stays above half of that from +0.88 to +1.43 eV. Within 1.5 eV of the Fermi level it is lowest (0.30) at the upper end of that range."]}, "run_times": {"this_property": ["Our DFT code, r²SCAN single point with density of states (10 atoms, 192 k-points, 1,350-point k-mesh for the density of states): 21 s on 16 vCPUs (AMD EPYC)."]}}